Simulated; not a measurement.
{"material": "P-6m2 TaN(10-10) on Fm-3m NbN(100)", "family": "joints between two conductors", "design": {"substrate": "NbN", "film": "TaN P-6m2", "fit": 1}, "method": "One abrupt interface between two stoichiometric slabs in vacuum, at 0 K, with the film strained to the substrate. Indices are on the axes of each space group's standard setting. Each crystal was relaxed beforehand in r²SCAN+rVV10 in VASP. The learned potential PET-MAD ranked its faces and endings, and with D3 chose the arrangement, and but for magnetic metals and some other magnets set the film's thinning and inner displacements and each slab's far face, which DFT holds as they are. r²SCAN+rVV10 in our DFT code (PAW, 480 eV, dipole correction) relaxed up to 6 Å on each side of the interface, and the same atoms of each slab alone, for up to three pairs of endings. The values are those of the pair with the highest work of separation less the cost of its two cuts, which is the potential's less what the bare slabs gain in DFT.", "check_against_measurements": {"summary": "The works were compared with published values for 30 pairs. The 6 pairs of solid elements, whose values rest on estimated surface energies, were 0.27 J/m² off (root mean square), but the 24 of a metal on a carbide, nitride or boride, mostly measured as liquid drops and then raised by 28% (the median by which the solid metals' calculated surface energies exceed their liquids' measured surface tensions), were 1.3 J/m² too high on average, and their differences hardly beat predicting none (1.15 against 1.26 J/m²). The work functions of 41 faces, nearly all of elements, were 0.31 eV off, and 0.11 eV too low on average. Works between other compounds, and the distance, are unchecked. About a fifth of the library was added after this comparison: most of its magnets, ordered alloys and semimetals, every crystal of over 24 atoms, and those with Pr, Nd or a noble gas.", "properties": {"work of separation": {"bar": "missed, with an error in a change of 1.18 J/m², against a bar of 0.45 and 1.44 for predicting no change", "least_change_taken_as_resolved": "1.45 J/m²"}, "contact potential": {"bar": "missed, with an error in a change of 0.41 eV, against a bar of 0.30 and 0.82 for predicting no change", "least_change_taken_as_resolved": "0.45 eV"}}}, "warnings": ["Nothing tests how far the two crystals would react in time, or whether this interface could be grown. Other faces, endings or oxygen contents can give very different values."], "substrate": {"formula": "NbN", "space_group": "Fm-3m", "lattice_lengths_A": [4.404, 4.404, 4.404], "face": "(100)", "cells_in_the_ending": 1, "outer_planes_before_relaxing": "NbN, NbN at 2.2 Å", "on_the_relaxed_bare_face": "each element's outermost atom lies at a depth of 0.0 Å for N and 0.3 Å for Nb", "bare_work_function_eV": 3.12}, "film": {"formula": "TaN", "space_group": "P-6m2", "lattice_lengths_A": [2.931, 2.931, 2.881], "face": "(10-10)", "cells_in_the_ending": 1, "outer_planes_before_relaxing": "N, Ta at 0.8 Å, N at 2.5 Å", "on_the_relaxed_bare_face": "each element's outermost atom lies at a depth of 0.0 Å for N and 0.7 Å for Ta", "note": "The lattice lengths are the unstrained crystal's, and the bare levels the strained film's.", "bare_work_function_eV": 5.51}, "fit": "5 cells of TaN(10-10) on 4 of NbN(100), with [2-423] along [011], in 38.8 Å² and 98 atoms; the film is strained by −3.3% and −5.0% in the plane and +1.9% along its normal", "values": {"work_of_separation_J_per_m2": 1.84, "shortest_distance_across_A": 2.05, "contact_potential_eV": 2.39}, "standard_errors": {}, "definitions": {"work_of_separation_J_per_m2": "The energy to part the interface into two relaxed slabs, with the film still strained.", "shortest_distance_across_A": "The shortest distance between an atom of the substrate and one of the film.", "contact_potential_eV": "The film's work function less the substrate's, on the bare faces that join."}, "search": ["the learned potential PET-MAD, with D3's dispersion, relaxed 32 placings, and has a work of separation of 2.13 J/m² for this one", "NbN ends, before relaxing and in one cell of its face, in NbN, NbN at 2.2 Å", "TaN ends, before relaxing and in one cell of its face, in N, Ta at 0.8 Å, N at 2.5 Å"], "other_endings": [], "bonding": "shortest distance across 2.05 Å (N–Nb, the film's atom first); contacts within 1.17 times their covalent radii and 0.7 Å of both atoms' shortest: N–Nb 12.9 per nm² at 2.05–2.31 Å, Ta–Nb 2.6 per nm² at 3.31 Å", "structure": {"cell_A": [[6.229, 0.0, 0.0], [0.0, 6.229, 0.0], [0.0, 0.0, 38.4]], "symbols": "Nb N Nb N Nb N Nb N Nb N Nb N Nb N Nb N Nb N Nb N Nb N Nb N Nb N Nb N Nb N Nb N Nb N Nb N Nb N Nb N Nb N Nb N Nb N Nb N Ta N Ta N Ta N Ta N Ta N Ta N Ta N Ta N Ta N Ta N Ta N Ta N Ta N Ta N Ta N Ta N Ta N Ta N Ta N Ta N Ta N Ta N Ta N Ta N Ta N", "substrate_atoms": 48, "positions_from_the_learned_potential_A": [[1.56, 1.56, 7.2], [0.01, 0.0, 6.92], [0.0, 0.0, 9.12], [1.56, 1.56, 9.31], [1.56, 1.56, 11.47], [0.0, -0.0, 11.47], [0.23, 6.22, 13.66], [1.57, 1.77, 13.61], [1.62, 1.47, 15.81], [6.15, 0.08, 15.85], [0.08, 6.22, 18.09], [1.63, 1.55, 17.92], [1.56, 4.67, 7.2], [0.01, 3.12, 6.92], [0.0, 3.12, 9.12], [1.56, 4.67, 9.31], [1.56, 4.67, 11.47], [0.0, 3.11, 11.47], [0.0, 3.29, 13.72], [1.77, 4.64, 13.6], [1.5, 4.78, 15.81], [0.08, 3.06, 15.98], [0.08, 3.1, 18.49], [1.63, 4.68, 17.91], [4.68, 1.56, 7.2], [3.12, 0.0, 6.92], [3.12, 0.0, 9.12], [4.67, 1.56, 9.31], [4.67, 1.56, 11.47], [3.11, -0.0, 11.47], [3.11, 0.17, 13.73], [4.88, 1.52, 13.6], [4.61, 1.63, 15.81], [3.19, 6.17, 15.98], [3.17, 6.21, 18.5], [4.73, 1.54, 17.93], [4.68, 4.67, 7.2], [3.12, 3.12, 6.92], [3.12, 3.12, 9.12], [4.67, 4.67, 9.31], [4.67, 4.67, 11.47], [3.11, 3.11, 11.47], [3.34, 3.11, 13.66], [4.68, 4.88, 13.61], [4.75, 4.59, 15.81], [3.02, 3.2, 15.83], [3.25, 3.08, 17.88], [4.76, 4.64, 17.93], [0.67, 1.86, 31.48], [1.29, 3.72, 30.57], [1.91, 2.48, 28.88], [2.53, 4.35, 28.0], [0.67, 1.86, 26.3], [1.29, 3.73, 25.42], [1.92, 2.48, 23.7], [2.54, 4.34, 22.84], [3.16, 3.1, 21.1], [1.25, 3.66, 20.33], [4.41, 0.61, 31.48], [5.03, 2.48, 30.57], [5.65, 1.23, 28.88], [0.04, 3.1, 28.0], [4.41, 0.61, 26.3], [5.03, 2.48, 25.42], [5.66, 1.23, 23.71], [0.05, 3.1, 22.85], [0.68, 1.84, 21.12], [5.08, 2.55, 20.33], [1.92, 5.59, 31.48], [2.54, 1.23, 30.57], [3.16, 6.22, 28.88], [3.78, 1.86, 28.0], [1.91, 5.59, 26.3], [2.54, 1.24, 25.42], [3.16, 6.22, 23.71], [3.79, 1.86, 22.84], [4.42, 0.62, 21.11], [2.6, 1.19, 20.34], [5.65, 4.35, 31.48], [0.05, 6.22, 30.57], [0.67, 4.97, 28.88], [1.29, 0.61, 28.0], [5.65, 4.35, 26.3], [0.05, 6.22, 25.42], [0.67, 4.97, 23.71], [1.3, 0.6, 22.85], [1.9, 5.59, 21.11], [0.05, 6.21, 20.28], [3.16, 3.1, 31.48], [3.78, 4.97, 30.57], [4.4, 3.72, 28.88], [5.03, 5.59, 28.0], [3.16, 3.1, 26.3], [3.78, 4.97, 25.42], [4.4, 3.73, 23.7], [5.03, 5.6, 22.85], [5.65, 4.36, 21.12], [3.72, 5.01, 20.33]], "relaxed_positions_A": [[1.56, 1.56, 7.2], [0.01, 0.0, 6.92], [0.0, 0.0, 9.12], [1.56, 1.56, 9.31], [1.56, 1.56, 11.47], [0.0, 0.0, 11.47], [-0.0, 6.43, 13.6], [1.72, 1.6, 13.62], [1.48, 1.57, 15.81], [6.24, -0.02, 15.85], [0.0, 6.29, 18.33], [1.55, 1.6, 17.92], [1.56, 4.67, 7.2], [0.01, 3.12, 6.92], [0.0, 3.12, 9.12], [1.56, 4.67, 9.31], [1.56, 4.67, 11.47], [0.0, 3.11, 11.47], [0.01, 3.0, 13.76], [1.39, 4.72, 13.64], [1.66, 4.69, 15.85], [0.02, 3.2, 16.03], [0.01, 3.14, 18.54], [1.58, 4.76, 17.97], [4.68, 1.56, 7.2], [3.12, 0.0, 6.92], [3.12, 0.0, 9.12], [4.67, 1.56, 9.31], [4.67, 1.56, 11.47], [3.11, 0.0, 11.47], [3.12, -0.12, 13.69], [4.52, 1.61, 13.61], [4.76, 1.59, 15.8], [3.13, 6.31, 15.97], [3.11, 6.3, 18.55], [4.7, 1.61, 17.92], [4.68, 4.67, 7.2], [3.12, 3.12, 6.92], [3.12, 3.12, 9.12], [4.67, 4.67, 9.31], [4.67, 4.67, 11.47], [3.11, 3.11, 11.47], [3.11, 3.34, 13.64], [4.84, 4.71, 13.65], [4.6, 4.67, 15.85], [3.11, 3.02, 15.77], [3.16, 3.26, 17.85], [4.71, 4.76, 17.97], [0.61, 1.89, 31.57], [1.24, 3.75, 30.66], [1.86, 2.51, 28.97], [2.48, 4.38, 28.09], [0.61, 1.89, 26.39], [1.24, 3.76, 25.51], [1.86, 2.51, 23.79], [2.48, 4.37, 22.9], [3.11, 3.13, 21.16], [1.18, 3.69, 20.41], [4.35, 0.64, 31.57], [4.97, 2.51, 30.66], [5.59, 1.26, 28.97], [-0.01, 3.13, 28.09], [4.35, 0.64, 26.39], [4.97, 2.51, 25.51], [5.6, 1.27, 23.8], [-0.01, 3.13, 22.92], [0.62, 1.87, 21.2], [5.03, 2.58, 20.41], [1.86, 5.62, 31.57], [2.48, 1.26, 30.66], [3.1, 6.24, 28.97], [3.72, 1.88, 28.09], [1.86, 5.62, 26.39], [2.48, 1.26, 25.51], [3.11, 6.25, 23.8], [3.73, 1.89, 22.9], [4.36, 0.65, 21.19], [2.55, 1.21, 20.42], [5.6, 4.38, 31.57], [-0.01, 6.24, 30.66], [0.61, 5.0, 28.97], [1.23, 0.64, 28.09], [5.6, 4.38, 26.39], [-0.01, 6.25, 25.51], [0.61, 5.0, 23.8], [1.24, 0.63, 22.91], [1.85, 5.61, 21.2], [-0.01, 6.24, 20.38], [3.11, 3.13, 31.57], [3.73, 5.0, 30.66], [4.35, 3.75, 28.97], [4.97, 5.62, 28.09], [3.1, 3.13, 26.39], [3.73, 5.0, 25.51], [4.35, 3.76, 23.79], [4.97, 5.63, 22.91], [5.59, 4.39, 21.21], [3.66, 5.05, 20.41]], "largest_force_eV_per_A": 0.074}, "run_times": ["structure search with the learned potential PET-MAD and D3 (98 atoms): 139 s on 16 vCPUs (AMD EPYC).", "r²SCAN+rVV10 relaxation of a slab in our DFT code, 4 runs (48 to 98 atoms): 55 to 1,071 s each on 16 vCPUs (AMD EPYC, Intel Xeon).", "r²SCAN+rVV10 single point of a slab in our DFT code, 3 runs (48 to 98 atoms): 19 to 142 s each on 16 vCPUs (AMD EPYC, Intel Xeon)."]}